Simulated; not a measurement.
{"formula": "C16H14Cl2Cu2N2O2", "space_group": "P2_1/c", "property": "spin–orbit splittings at the band edges", "method": {"name": "r²SCAN with spin–orbit coupling", "program": "dft", "known_error": "In our tests on 11 semiconductors with no atom heavier than tellurium, r²SCAN's split-off energies were typically 5% under the measured ones (in Carrier and Wei, arXiv:cond-mat/0403409), while its gaps are usually too narrow, and its spin splittings have had only one test against measurement (Sakano et al., arXiv:1205.3005)."}, "notes": ["The bands, and so the gap, were made self-consistent with spin–orbit coupling, with no atom moved.", "The crystal has an inversion, which with time reversal keeps every level twofold, so no band's spins are split.", "Coordinates of k are in the reciprocal axes of the conventional cell.", "The remaining notes are on the crystal's structure and ground state.", "r²SCAN binds monovalent Cu in halides too weakly against divalent Cu and the metal, by 0.3 to 0.5 eV for each Cu atom in our tests against measurement. So it makes the real CuCl, CuBr and CuI unstable, and halides with less Cu too stable.", "r²SCAN+rVV10 puts Cu's and Ag's filled d levels too high, so such a compound's gap is typically 0.6 to 1.1 eV too narrow, and can close."], "values": {"r²SCAN_gap_without_the_coupling_eV": 1.61, "r²SCAN_gap_with_the_coupling_eV": 1.6, "valence_top_at": "near k = (0.5, 0.25, −0.17)", "conduction_bottom_at": "near k = (0.5, 0.08, 0)", "valence_spin_splitting_meV": 0, "valence_spin_splitting_coefficient_α_eV_Å": 0, "conduction_spin_splitting_meV": 0, "conduction_spin_splitting_coefficient_α_eV_Å": 0}, "structure": {"cell": {"a": 10.234, "b": 6.032, "c": 13.545, "beta": 109.15}, "sites": [["N", "4e", 0.232, 0.052, 0.2221], ["H", "4e", 0.0046, 0.09, 0.5679], ["H", "4e", 0.057, 0.2582, 0.8481], ["H", "4e", 0.1529, 0.5897, 0.446], ["H", "4e", 0.1938, 0.7664, 0.7601], ["H", "4e", 0.2534, 0.128, 0.6754], ["H", "4e", 0.3652, 0.1611, 0.92], ["H", "4e", 0.389, 0.6975, 0.5723], ["Cu", "4e", 0.4274, 0.048, 0.3101], ["C", "4e", 0.0079, 0.6141, 0.6567], ["C", "4e", 0.0427, 0.2426, 0.6089], ["C", "4e", 0.045, 0.5785, 0.3979], ["C", "4e", 0.1468, 0.6203, 0.7162], ["C", "4e", 0.1806, 0.2379, 0.169], ["C", "4e", 0.3545, 0.0182, 0.4925], ["C", "4e", 0.4206, 0.1841, 0.4444], ["C", "4e", 0.4419, 0.6639, 0.0508], ["O", "4e", 0.2308, 0.0296, 0.4829], ["Cl", "4e", 0.4665, 0.6514, 0.3089]], "relaxed_in": "r²SCAN+rVV10", "starting_structure": "a measured one from the Crystallography Open Database"}, "ground_state": {"method": "r²SCAN+rVV10", "program": "dft", "energy_above_hull_meV_per_atom": 248, "magnetic_order": "none"}, "notes_on_the_results": {"notes": ["Without the coupling, neither edge is a threefold level that lies clear of the other bands, so no split-off energy is given.", "The remaining notes are on the crystal's structure and ground state.", "Its volume ends 5% smaller than in the measured structure from which it began. The calculation leaves out thermal and zero-point expansion."]}, "run_times": {"this_property": ["r²SCAN single point, 2 runs (76 atoms): 7 s (12 k-points) and 21 s (48 k-points) on 16 vCPUs (AMD EPYC).", "r²SCAN single point with band energies, 2 runs (76 atoms, 12 k-points): 19 s (bands at 28 k-points) and 28 s (bands at 48 k-points) on 16 vCPUs (AMD EPYC).", "r²SCAN+SOC single point with band energies (76 atoms, 12 k-points, with a search for the band edges over many further k-points): 40 s on 16 vCPUs (AMD EPYC).", "Together these used 31 vCPU-minutes."]}}